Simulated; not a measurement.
{"formula": "Hf3ZrV8", "space_group": "P3m1", "property": "electric field gradients and quadrupole couplings", "method": {"name": "r²SCAN", "program": "dft", "known_error": "In our tests on 74 crystals, none a known magnet or with a U, 83 quadrupole couplings lay typically 10% from the measured ones, but small ones can be far off, and in four salts with nearly degenerate d orbitals Fe's Mössbauer splittings were mostly 1.6 to 3 times too large."}, "notes": ["The gradients are for atoms at rest. Vzz is the tensor's principal value of largest size. A coupling is the size of eQVzz/h, for the isotope's tabulated quadrupole moment Q (Stone, IAEA, INDC(NDS)-0833, 2021). A site's number counts its element's sites in the structure's order.", "Spin–orbit coupling is left out, which can move the gradients at and beside Hf. In our tests it moved some heavy elements' by next to nothing, and Bi's in Bi₂Se₃ by over half.", "The gradients are those of the magnetic state, whose order, uneven filling of the orbitals or slight distortion can give a site a gradient or an asymmetry that the structure's symmetry forbids. Where it makes a site's atoms differ, the largest is given. An NQR line leaves out the hyperfine field of that order, which would split it.", "The remaining notes are on the crystal's structure and ground state.", "r²SCAN can give a metal moments that are too large, or that the real one lacks, and can choose the wrong order."], "caution": "Some of these results are doubtful; see the notes after them.", "values": {"sites": {"Hf1": {"Vzz_1e21_V_per_m2": -5.88, "asymmetry": 0.0, "isotope": "177Hf", "quadrupole_coupling_size_MHz": 479, "highest_NQR_line_MHz": 103}, "Hf2": {"Vzz_1e21_V_per_m2": -3.33, "asymmetry": 0.0, "isotope": "177Hf", "quadrupole_coupling_size_MHz": 271, "highest_NQR_line_MHz": 58.1}, "Hf3": {"Vzz_1e21_V_per_m2": -2.73, "asymmetry": 0.0, "isotope": "177Hf", "quadrupole_coupling_size_MHz": 222, "highest_NQR_line_MHz": 47.7}, "Zr": {"Vzz_1e21_V_per_m2": -2.93, "asymmetry": 0.0, "isotope": "91Zr", "quadrupole_coupling_size_MHz": 12.5, "highest_NQR_line_MHz": 3.74}, "V1": {"Vzz_1e21_V_per_m2": 1.06, "asymmetry": 0.0, "Vzz_axis": "along c", "isotope": "51V", "quadrupole_coupling_size_MHz": 1.33, "highest_NQR_line_MHz": 0.284}, "V2": {"Vzz_1e21_V_per_m2": 0.35, "asymmetry": 0.0, "Vzz_axis": "along c", "isotope": "51V", "quadrupole_coupling_size_MHz": 0.445, "highest_NQR_line_MHz": 0.095}, "V3": {"Vzz_1e21_V_per_m2": 1.7, "asymmetry": 1.0, "isotope": "51V", "quadrupole_coupling_size_MHz": 2.14, "highest_NQR_line_MHz": 0.409}, "V4": {"Vzz_1e21_V_per_m2": -2.02, "asymmetry": 0.5, "Vzz_axis": "along c", "isotope": "51V", "quadrupole_coupling_size_MHz": 2.54, "highest_NQR_line_MHz": 0.53}}}, "structure": {"cell": {"a": 5.183, "c": 8.622}, "sites": [["Hf", "1a", 0, 0, 0], ["Hf", "1a", 0, 0, 0.3702], ["Hf", "1b", "1/3", "2/3", 0.4984], ["Zr", "1b", "1/3", "2/3", 0.8698], ["V", "1c", "2/3", "1/3", 0.4341], ["V", "1c", "2/3", "1/3", 0.9349], ["V", "3d", 0.4986, 0.5014, 0.1864], ["V", "3d", 0.8349, 0.1651, 0.683]], "relaxed_in": "r²SCAN", "starting_structure": "a calculated one from the Alexandria database"}, "ground_state": {"method": "r²SCAN", "program": "dft", "energy_above_hull_meV_per_atom": 34, "magnetic_order": "ferrimagnetic"}, "notes_on_the_results": {"notes": ["By Löwdin's projections, V1's d orbitals hold 3.95 electrons, and dxy + dx²−y² − (dxz + dyz)/2 − dz² is −0.07, with z along the axis of Vzz; V3's d orbitals hold 3.99 electrons, and dxy + dx²−y² − (dxz + dyz)/2 − dz² is −0.06, with z along the axis of Vzz; V4's d orbitals hold 3.99 electrons, and dxy + dx²−y² − (dxz + dyz)/2 − dz² is −0.04, with z along the axis of Vzz. These counts move charge from anions to cations, so they compare only between sites with like neighbours, and to about 0.03 electron. A positive imbalance makes Vzz more positive, but uneven p orbitals, which aren't counted, often outweigh it.", "At Hf1, Hf2, Hf3 and Zr, a coarser mesh of k-points may change the gradient by up to a quarter, or by 0.04 × 10²¹ V/m² where it is small.", "Where the asymmetry is near 1, Vzz's sign and axis say little."]}, "run_times": {"this_property": ["r²SCAN single point with electric field gradients, 2 runs (12 atoms, spin-polarised): 70 s (450 k-points) and 2.1 min (1,125 k-points) on 16 vCPUs (AMD EPYC).", "r²SCAN single point (12 atoms, 450 k-points, spin-polarised): 87 s on 16 vCPUs (AMD EPYC).", "Together these used 76 vCPU-minutes."]}}